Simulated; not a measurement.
{"formula": "Fe2CoGe", "space_group": "F-43m", "property": "Bader charges", "method": {"name": "r²SCAN, with Bader's analysis of the density", "program": "our DFT code", "known_error": "In our tests on over 100 crystals, our DFT code's and VASP's mean charges of an element differed by 0.01 e in the median, and by about 0.3 e at most, in perchlorates, where our DFT code's match a calculation with all the electrons."}, "notes": ["Sites are numbered by element in the order of the structure's list, and are given only where an element's atoms differ by 0.05 e or more.", "A Bader charge is not an oxidation state: in a salt it's usually smaller, and in an alloy it also counts how the atoms share the space.", "Our own script averages the atoms' charges, and gives any maximum of the density on a bond between two like atoms of a non-metal or metalloid to those atoms.", "Electrons between the atoms, as in an electride, count as an atom's unless the density has a maximum there.", "The remaining notes are on the crystal's structure and ground state.", "r²SCAN puts the magnetic metals Cr, Fe and Co too low in energy beside many of their compounds, so one that has been made can seem unstable, most of all where that element is among its competing phases.", "r²SCAN can give a metal moments that are too large, or that the real one lacks, and can choose the wrong order."], "values": {"mean_charges_e": {"Fe": 0.18, "Co": -0.18, "Ge": -0.17}, "charges_of_unlike_sites_e": {"Fe1": 0.03, "Fe2": 0.33}, "mean_basin_volumes_Å3": {"Fe": 10.7, "Co": 11.2, "Ge": 13.5}}, "structure": {"cell": {"a": 5.692}, "sites": [["Fe", "4a", 0, 0, 0], ["Fe", "4c", 0.25, 0.25, 0.25], ["Co", "4b", 0.5, 0.5, 0.5], ["Ge", "4d", 0.75, 0.75, 0.75]], "relaxed_in": "r²SCAN", "starting_structure": "a calculated one from the Materials Cloud three-dimensional crystals database, as copied in the data set Massive Atomic Diversity"}, "ground_state": {"method": "r²SCAN", "program": "our DFT code", "energy_above_hull_meV_per_atom": 47, "magnetic_order": "ferromagnetic"}, "run_times": {"this_property": ["Our DFT code, r²SCAN single point with Bader charges (4 atoms, 17×17×17 k-mesh, spin-polarised): 51 s on 4 vCPUs (Intel Xeon)."]}}